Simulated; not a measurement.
{"formula": "Ag2ZrTe3", "space_group": "C2/m", "property": "electric field gradients and quadrupole couplings", "method": {"name": "r²SCAN+rVV10", "program": "dft", "known_error": "In our tests on 74 crystals, 83 quadrupole couplings of various elements lay typically 10% from the measured ones, and within 25% four times in five, though small ones can be far off."}, "notes": ["The gradients are for atoms at rest. Vzz is the tensor's principal value of largest size. A coupling is the size of eQVzz/h, for the isotope's tabulated quadrupole moment Q (Stone, IAEA, INDC(NDS)-0833, 2021). A site's number counts its element's sites in the structure's order.", "Spin–orbit coupling is left out, which can move the gradients at and beside Te. In our tests it moved some heavy elements' by next to nothing, and Bi's in Bi₂Se₃ by over half.", "The remaining notes are on the crystal's structure and ground state.", "r²SCAN+rVV10 puts Cu's and Ag's filled d levels too high, so such a compound's gap is typically 0.6 to 1.1 eV too narrow, and can close."], "caution": "Some of these results are doubtful; see the notes after them.", "values": {"sites": {"Ag1": {"Vzz_1e21_V_per_m2": 4.17, "asymmetry": 0.19}, "Ag2": {"Vzz_1e21_V_per_m2": -6.72, "asymmetry": 0.16}, "Zr": {"Vzz_1e21_V_per_m2": -5.16, "asymmetry": 0.23, "Vzz_axis": "at 19° to its shortest bond (to Te)", "isotope": "91Zr", "quadrupole_coupling_size_MHz": 21.9, "highest_NQR_line_MHz": 6.51}, "Te1": {"Vzz_1e21_V_per_m2": 17.4, "asymmetry": 0.34}, "Te2": {"Vzz_1e21_V_per_m2": -12.4, "asymmetry": 0.8}, "Te3": {"Vzz_1e21_V_per_m2": -21.7, "asymmetry": 0.58}}}, "structure": {"cell": {"a": 21.019, "b": 4.216, "c": 7.533, "beta": 92.97}, "sites": [["Ag", "4i", 0.04, 0, 0.1584], ["Ag", "4i", 0.2921, 0, 0.5506], ["Zr", "4i", 0.3536, 0, 0.9367], ["Te", "4i", 0.0962, 0, 0.8311], ["Te", "4i", 0.2429, 0, 0.1981], ["Te", "4i", 0.4217, 0, 0.6268]], "relaxed_in": "r²SCAN+rVV10", "starting_structure": "a calculated one, made by putting other elements into a structure from the Materials Project or the Crystallography Open Database and relaxing it with the learned potential PET-OMat"}, "ground_state": {"method": "r²SCAN+rVV10", "program": "dft", "energy_above_hull_meV_per_atom": 7, "magnetic_order": "none"}, "notes_on_the_results": {"notes": ["Where the asymmetry is near 1, Vzz's sign and axis say little."]}, "run_times": {"this_property": ["r²SCAN+rVV10 single point with electric field gradients (12 atoms, 135 k-points): 12 s on 16 vCPUs (AMD EPYC)."]}}